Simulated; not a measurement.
{"formula": "BeGeAs2", "space_group": "I-42d", "property": "point defect", "of": {"defect": "Be on Ge's site"}, "method": {"name": "DD-RSH-CAM supercell at one k-point, with the atoms held where r²SCAN left them after a search in PBEsol, and corrected for its size", "program": "VASP 6.6.1, with our DFT code for the band gap and the permittivities, our DFT code for the step to the valence-band top, and pydefect 0.10.1 for the correction", "known_error": "This sort of defect wasn't checked systematically, but donors' levels deeper than 0.1 eV were 0.4 eV from measured ones on average, and anion vacancies' 0.2 eV. Any check of this hybrid's levels against measurement, here or in the notes, used r²SCAN's step from the supercell's highest filled level to the valence-band top. None was repeated with the hybrid's own step, which is used here. That step is calculated in our DFT code, and is taken to be the same in VASP."}, "notes": ["Charges from 0 to −2 were calculated, in a supercell of 48 atoms whose images lie 10.1 Å apart. There, at one mean-value k-point, away from Γ, VASP relaxed six defect structures with PBEsol, and then, with r²SCAN, the best at each charge that the defect held. A relaxation stops, often at its first step in the second functional, once it is predicted to gain under 4 meV more in the first or 8 meV in the second, and that gain is counted. One that runs out of steps may have up to 50 meV left. The size correction (after Kumagai and Oba) uses a static permittivity of 12.1 to 12.3 by axis.", "Only the nearest neighbours are listed, so longer bonds may be left out."], "caution": "Some of these results are doubtful; see the notes after them.", "values": {"host_band_gap_eV": 1.29, "stable_charges": [0, -1, -2], "further_charges_may_be_stable": true, "transition_levels": [{"charges": "0/-1", "above_valence_band_eV": null, "below_conduction_band_eV": null}, {"charges": "-1/-2", "above_valence_band_eV": null, "below_conduction_band_eV": null}]}, "structure": {"cell": {"a": 5.4, "c": 10.849}, "sites": [["Be", "4a", 0, 0, 0], ["Ge", "4b", 0, 0, 0.5], ["As", "8d", 0.2217, 0.25, 0.125]], "relaxed_in": "r²SCAN", "starting_structure": "a calculated one from the Materials Project"}, "ground_state": {"method": "r²SCAN", "program": "our DFT code", "energy_above_hull_meV_per_atom": 0, "magnetic_order": "none"}, "notes_on_the_results": {"notes": ["VASP then ran DD-RSH-CAM on three of the defect's structures and on the perfect cell, with the atoms held. Those are the states that were stable in r²SCAN or might become so, and the hybrid hasn't tested any other charge. The valence-band top is the perfect cell's highest level, moved by DD-RSH-CAM's own step from its k-point to the true top, and the gap of 1.3 eV is DD-RSH-CAM's by our DFT code. The step from the perfect cell's highest filled level to the valence-band top is 0.65 eV, by two DD-RSH-CAM runs in our DFT code on r²SCAN's structures: the perfect supercell at its one k-point, and the crystal's own cell on a k-mesh. Having only one k-point shifts that level, usually downwards through the exact exchange, and counting the step from it cancels that error. DD-RSH-CAM's share of exact exchange falls from 100% at short range to 9% at long range, which is the inverse of the crystal's electronic permittivity, and is half way between at 0.4 Å.", "A carrier is widely spread in the hybrid. In so small a cell its exchange with itself and the size correction then make its level too deep, so that isn't settled. In our tests such acceptors came out 0.15 to 0.35 eV deeper than measured.", "As the Fermi level rises through the gap, the defect's charge goes from 0 to −1, then −2. (0/−1) isn't settled: at a charge of 0, a further hole may well be held like the one before it, but this method can't show by how much. (−1/−2) isn't settled, and came out 0.25 eV above the valence-band top and 1.04 eV below the conduction-band bottom. It isn't known whether the defect can turn positive.", "Counting from the valence-band top, the study from r²SCAN's energies, in HSE06's gap of 1.3 eV, has (0/−1) shallow, about 0.035 eV from the valence-band top by a hydrogen-like model; (−1/−2) shallow, about 0.14 eV from the valence-band top by a hydrogen-like model.", "At a charge of −2, it has 4 As at 2.27 Å, where Ge had 4 As at 2.43 Å. At a charge of −1, with one unpaired electron and 38% of the atoms' spin on three As, it has 4 As at 2.25 to 2.32 Å, where Ge had 4 As at 2.43 Å.", "At a charge of −1 a carrier has a wide orbital, which in so small a cell gains up to 0.17 eV too much by exchange with itself, so it may be bound that much less.", "These further numbers aren't settled. By DD-RSH-CAM's own states, at 0, −1 and −2, (0/−1) lies 0.08 eV inside the valence band. The energy of so spread a hole depends on the cell. At its one k-point, the perfect crystal's highest filled level lies 0.65 eV below the valence-band top, and the hole gains up to 0.17 eV by exchange with itself.", "The remaining notes are on the crystal's structure and ground state.", "At its size, the gap in r²SCAN is typically 20 to 40% too narrow, by our tests, and can be under half the real one."]}, "run_times": {"this_property": ["Our DFT code, r²SCAN DFPT permittivity and Born charges with their ground state (8 atoms, 147 k-points, 8×8×8 k-mesh for the density and further k-points of its own for the field's response): 44 s on 16 vCPUs (AMD EPYC).", "Our DFT code, RPA@r²SCAN dielectric matrix at one q-point with its ground state (8 atoms, 4 k-points, 660 empty bands, 150 eV screening cutoff): 11 s on 16 vCPUs (AMD EPYC).", "Our DFT code, DD-RSH-CAM single point (8 atoms, 5×5×5 k-mesh): 36 s on 16 vCPUs (AMD EPYC).", "Our DFT code, DD-RSH-CAM's screened stand-in single point with band energies (8 atoms, 5×5×5 k-mesh, bands at 4 k-points): 72 s on 16 vCPUs (AMD EPYC).", "Our DFT code, r²SCAN single point (8 atoms, 75 k-points): 8 s on 4 vCPUs (AMD EPYC).", "Our DFT code, HSE06 single point with band energies (8 atoms, 5×5×5 k-mesh, bands at 4 k-points): 63 s on 16 vCPUs (AMD EPYC).", "Our DFT code, r²SCAN single point with band energies (8 atoms, 147 k-points, bands at 4 k-points): 8 s on 4 vCPUs (AMD EPYC).", "Our DFT code, r²SCAN DFPT Γ-point phonons, permittivity and Born charges with their ground state (8 atoms, 147 k-points, 8×8×8 k-mesh for the density and further k-points of its own for the field's response): 3.5 min on 4 vCPUs (Intel Xeon 6975P-C).", "pydefect, finite-size charge corrections, 7 runs: 2 s each on 4 vCPUs (Intel Xeon), summing to 14 s.", "Our DFT code, DD-RSH-CAM single point of the perfect supercell for the step to the valence-band top (48 atoms, 1 k-point): 29 s on 16 vCPUs (Intel Xeon).", "Our DFT code, DD-RSH-CAM single point with band edges for the step to the valence-band top (8 atoms, 125 k-points): 24 s on 16 vCPUs (Intel Xeon).", "Its runs, timed or not, include those on the perfect crystal, and the semilocal search for the defect's structures."]}}